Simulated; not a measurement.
{"formula": "Co2MnSn", "space_group": "Fm-3m", "property": "surface energy and work function", "of": {"face": "(1 1 1)", "terminations": ["half a plane of Co, with Sn at 0.86 Å beneath it as cut", "half a plane of Co, with Mn at 0.86 Å beneath it as cut"]}, "method": {"name": "r²SCAN on a slab", "program": "dft", "known_error": "In our r²SCAN tests on four faces of Fe and Ni, work functions were 0.25 to 1.0 eV too low, and Fe's mean surface energy matched measurement; other magnets' are untested."}, "notes": ["The slab was started in the crystal's magnetic order, and no other was tried at the face.", "The surface stress is rough: in our test on one face of a metal, it went from 0.8 to 1.9 N/m with the mesh and the thickness.", "The moments are sizes, for each element's outermost atoms, however deep those lie. Each is within a sphere whose radius is about 0.4 of its atom's shortest bond, so a change in that bond at the face changes the value by that alone.", "The cut leaves half of one plane on each side, and a face that ends in a whole plane can have very different values.", "The cut breaks 19.6 Co–Co (2.98 Å), 19.6 Co–Mn (2.58 Å), 19.6 Co–Sn (2.58 Å) and 19.6 Mn–Sn (2.98 Å) bonds per nm², for the two new faces together.", "The slab's two sides differ, so its energy and stress are their means, and any pair of numbers is in the order of the terminations.", "The slab is bare and stoichiometric. A learned potential (PET-OMat) chose its cut and starting positions, from which r²SCAN relaxed it, with its middle held. A reconstruction may have been missed, and no other thickness was tried.", "The values leave out spin–orbit coupling.", "The remaining notes are on the crystal's structure and ground state.", "A non-collinear magnetic order, of which none was calculated, may be lower.", "r²SCAN can give a metal moments that are too large, or that the real one lacks, and can choose the wrong order."], "structure": {"cell": {"a": 5.951}, "sites": [["Co", "8c", 0.25, 0.25, 0.25], ["Mn", "4a", 0, 0, 0], ["Sn", "4b", 0.5, 0.5, 0.5]], "relaxed_in": "r²SCAN", "starting_structure": "a measured one from the Crystallography Open Database", "slab": {"atoms": 24, "thickness_A": 10.3, "surface_cell": {"a": 4.21, "b": 7.29, "gamma": 90.0}}}, "values": {"mean_surface_energy_J_per_m2": 1.97, "work_function_eV": [4.28, 4.05], "mean_tensile_surface_stress_averaged_over_directions_N_per_m": 0.7, "outer_atoms_move_out_from_slab_middle_A": [{"Co": -0.29}, {"Co": -0.07}], "moment_within_spheres_of_topmost_atoms_μB": [{"Co": 1.93, "Mn": 3.46}, {"Co": 1.85, "Mn": 3.72}], "their_moment_within_spheres_in_the_crystal_μB": [{"Co": 1.06, "Mn": 3.4}, {"Co": 1.06, "Mn": 3.4}]}, "ground_state": {"method": "r²SCAN", "program": "dft", "energy_above_hull_meV_per_atom": 0, "magnetic_order": "ferromagnetic"}, "notes_on_the_results": {"notes": ["Another cut of this face gives 2.15 J/m², as the mean of its two sides.", "Another cut of this face gives 2.2 J/m²."]}, "run_times": {"this_property": ["The learned potential PET-OMat, first guess at the structure, which DFT may not use (4 atoms): 10 s on 4 vCPUs (Intel Xeon).", "The learned potential PET-OMat, screening and relaxations of candidate slabs, 3 runs (at most 96 atoms): from 13 s (1 face) to 58 s (7 faces) on 16 vCPUs, summing to 1.7 min.", "r²SCAN relaxation in a fixed cell, 6 runs (spin-polarised, cell with vacuum): from 64 s (12 atoms, 81 k-points, 5 steps) to 17 min (32 atoms, 49 k-points, 6 steps) on 16 vCPUs, summing to 56 min.", "r²SCAN single point, 9 runs (spin-polarised): from 80 s (12 atoms, 169 k-points, cell with vacuum) to 9.2 min (32 atoms, 91 k-points, cell with vacuum) on 16 vCPUs, summing to 41 min.", "r²SCAN single point, 2 runs (4 atoms, spin-polarised): 2.6 min (3,211 k-points) and 5.8 min (4,030 k-points) on 4 vCPUs (AMD EPYC).", "Together these used 27 vCPU-hours.", "These runs were for 6 cuts of its faces together."]}}